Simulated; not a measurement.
{"material": "amorphous Sn₇₆Zr₁₄In₁₀ oxide", "family": "amorphous oxide semiconductors", "design": {"base": "Sn", "second": "In", "second_percent": 10, "third": "Zr", "third_percent": 14, "fourth": null, "fourth_percent": 0}, "nominal_atomic_percent": {"In": 3.39, "O": 66.1, "Sn": 25.76, "Zr": 4.75}, "method": "One cell of this glass, which learned potentials quenched from the melt and DFT then relaxed. One cell's values scatter about the glass's. Springs kept the hot anions from pairing. So fast a quench leaves more disorder than a real glass has, and the composition may really crystallise or unmix. VASP then calculated the cells in r²SCAN+rVV10 at one k-point, without spin. A cell counts as relaxed if no force is over 0.15 eV/Å. A learned potential proposes how the ions follow a strain or a field, and directions in which it slides are pinned. That can leave one cell's modulus a fifth too high. The moduli are Voigt's averages, an upper bound. Neighbours are counted within 1.32 times the cation's usual distance to its three nearest anions, and their means are over the cations. The mean bond length averages each kind of bond's median. The formation energy is from the elements' crystals and molecules, whose runs had their own cutoff and k-meshes, with no correction. The electrons' responses are plain r²SCAN's. ε∞ is from our DFT code, by perturbation theory on a 3×3×3 mesh, with the cells as VASP had relaxed them. The ions' part of κ is VASP's, with Born charges from a finite field at one k-point. The spectrum is VASP's, of independent electrons on a 3×3×3 mesh, with the empty bands raised by HSE06's shift. Tauc's line is fitted where α is 30,000 to 200,000 per cm, and no gap is given where it ends well below the cells' lowest transitions. The index is at 633 nm, from our DFT code's ε∞, with that spectrum's dispersion.", "check_against_measurements": {"summary": "Against measurements on dense films and bulk glasses of oxides and oxynitrides, this method's mean error, and its root-mean-square error in a change, were: density 1% low and 5% (45 cases); Young's modulus 18% low and 21% (29 cases); index 1% high and 3% (34 cases); dielectric constant κ 3% low and 37% (76 cases); Tauc gap 13% low and 23% (31 cases, and 1 with no value). Over amorphous materials of all sorts, they were 1% high and 2% for 50 bond lengths, and 1% high and 13% for 53 coordination numbers. No formation energy or thermal conductivity was compared. Those cases had ε∞ from VASP's finite field at one k-point, so the index and κ with our DFT code's ε∞ haven't been compared with measurements.", "properties": {"density": {"bar": "met", "least_change_taken_as_resolved": "12%"}, "Young's modulus": {"bar": "missed, with an error in a change of 21% (23% among films), against a bar of 11% and 64% for predicting no change", "least_change_taken_as_resolved": "26%"}, "refractive index": {"bar": "missed, with an error in a change of 4.1% among films, against a bar of 3.5% and 19% for predicting no change", "least_change_taken_as_resolved": "7%"}, "dielectric constant κ": {"bar": "missed, with an error in a change of 37% (45% among films), against a bar of 15% and 90% for predicting no change", "least_change_taken_as_resolved": "57%"}, "mean bond length": {"bar": "missed, with an error in a change of 2.7% among films, against a bar of 2% and 22% for predicting no change", "least_change_taken_as_resolved": "4%"}, "mean coordination number": {"bar": "missed, with an error in a change of 13% (15% among films), against a bar of 10% and 69% for predicting no change", "least_change_taken_as_resolved": "17%"}}}, "atoms_in_the_cell": {"In": 2, "O": 65, "Sn": 26, "Zr": 5}, "density_g_per_cm3": 6.543, "youngs_modulus_gpa": 140.908, "mean_coordination": 6.152, "mean_bond_length_angstrom": 2.097, "formation_energy_ev_per_atom": -2.026, "static_dielectric_constant": 14.605, "refractive_index": 2.151, "tauc_gap_ev": 2.652, "bulk_modulus_gpa": 126.876, "shear_modulus_gpa": 53.581, "electronic_dielectric_constant": 4.429, "hse06_gap_between_levels_at_gamma_ev": 2.523, "failures": [], "structure_from_the_learned_potential": {"cubic_cell_side_angstrom": 10.7, "positions_angstrom": {"In": [[8.688, 5.398, 10.3], [6.507, 6.811, 4.58]], "O": [[5.025, 1.777, 0.771], [9.751, 2.361, 2.139], [8.414, 2.69, 4.469], [1.406, 1.246, 8.078], [0.86, 1.949, 4.924], [4.416, 6.214, 5.015], [8.076, 0.264, 6.146], [2.291, 3.455, 10.384], [6.887, 1.95, 7.958], [2.25, 4.031, 7.681], [6.412, 9.913, 9.482], [9.721, 2.242, 6.893], [5.656, 10.428, 7.078], [7.905, 2.82, 10.563], [7.678, 8.432, 5.379], [0.616, 9.341, 9.495], [2.204, 6.414, 6.49], [4.162, 1.036, 8.537], [5.72, 6.112, 10.275], [3.257, 2.339, 6.037], [10.239, 6.887, 0.08], [1.798, 5.072, 1.788], [1.665, 9.511, 2.271], [10.462, 7.187, 8.016], [5.11, 9.574, 1.761], [4.409, 5.438, 7.984], [9.911, 7.996, 2.706], [9.051, 1.025, 9.179], [6.892, 7.692, 2.719], [5.129, 7.908, 7.577], [7.504, 4.957, 1.321], [2.18, 6.154, 9.708], [1.496, 6.931, 3.486], [4.44, 4.69, 1.318], [7.132, 4.911, 3.931], [7.08, 10.431, 3.49], [8.992, 9.305, 8.039], [2.367, 8.983, 4.801], [0.419, 1.486, 0.188], [0.104, 10.138, 5.938], [4.145, 7.236, 2.349], [9.82, 9.924, 0.734], [7.558, 0.21, 1.2], [2.962, 0.01, 10.497], [2.208, 4.469, 4.584], [2.829, 9.224, 7.555], [7.41, 4.586, 8.791], [10.29, 7.456, 5.384], [6.64, 2.617, 2.511], [4.374, 3.651, 3.892], [3.989, 0.538, 3.356], [2.161, 2.18, 2.234], [8.051, 7.087, 8.908], [5.57, 3.712, 6.346], [10.076, 4.603, 1.106], [5.745, 1.366, 5.097], [10.077, 5.222, 3.558], [7.802, 8.257, 0.523], [0.064, 4.65, 6.515], [4.347, 8.244, 10.352], [9.762, 10.393, 3.606], [4.904, 8.802, 4.777], [7.339, 6.188, 6.501], [4.88, 3.488, 9.697], [10.117, 4.219, 9.08]], "Sn": [[6.262, 6.213, 8.231], [8.572, 2.971, 8.458], [9.063, 1.277, 0.514], [1.029, 10.08, 7.68], [3.808, 5.171, 10.027], [5.782, 7.736, 0.957], [6.459, 10.047, 5.294], [8.666, 3.976, 2.794], [6.343, 3.191, 4.506], [0.999, 2.721, 6.811], [0.891, 3.243, 1.189], [8.326, 9.233, 2.293], [9.58, 1.112, 5.104], [6.124, 3.573, 0.667], [3.588, 7.91, 6.173], [9.376, 8.463, 9.871], [2.858, 2.147, 4.045], [1.154, 10.335, 0.516], [3.51, 1.924, 10.162], [0.173, 6.34, 1.962], [7.573, 0.056, 8.146], [0.411, 8.927, 4.155], [5.109, 1.787, 6.989], [0.697, 5.782, 5.036], [5.828, 0.69, 2.21], [8.836, 7.564, 6.85]], "Zr": [[3.444, 5.402, 2.969], [3.572, 9.155, 3.047], [3.663, 4.596, 6.231], [0.855, 5.576, 8.356], [4.534, 9.543, 8.936]]}}, "structure_relaxed_by_dft": {"cubic_cell_side_angstrom": 10.689, "positions_angstrom": {"In": [[8.669, 5.398, 10.29], [6.499, 6.81, 4.57]], "O": [[5.015, 1.778, 0.766], [9.734, 2.36, 2.141], [8.401, 2.688, 4.475], [1.406, 1.227, 8.076], [0.856, 1.943, 4.914], [4.399, 6.204, 5.004], [8.067, 0.263, 6.139], [2.282, 3.458, 10.372], [6.882, 1.953, 7.945], [2.251, 4.014, 7.684], [6.405, 9.885, 9.469], [9.711, 2.236, 6.889], [5.637, 10.417, 7.069], [7.89, 2.822, 10.549], [7.674, 8.43, 5.385], [0.63, 9.32, 9.503], [2.197, 6.398, 6.484], [4.154, 1.034, 8.53], [5.735, 6.096, 10.265], [3.252, 2.332, 6.033], [10.24, 6.885, 0.077], [1.791, 5.064, 1.784], [1.655, 9.499, 2.289], [10.451, 7.186, 8.017], [5.113, 9.568, 1.751], [4.403, 5.435, 7.974], [9.895, 7.973, 2.711], [9.043, 1.021, 9.173], [6.893, 7.692, 2.719], [5.128, 7.897, 7.557], [7.491, 4.954, 1.322], [2.174, 6.16, 9.713], [1.506, 6.91, 3.482], [4.428, 4.683, 1.32], [7.122, 4.911, 3.925], [7.081, 10.424, 3.487], [9.005, 9.307, 8.025], [2.366, 8.969, 4.8], [0.417, 1.492, 0.182], [0.109, 10.127, 5.927], [4.147, 7.237, 2.349], [9.814, 9.916, 0.741], [7.546, 0.21, 1.187], [2.956, 0.014, 10.496], [2.198, 4.451, 4.574], [2.821, 9.207, 7.55], [7.409, 4.581, 8.765], [10.289, 7.452, 5.384], [6.635, 2.621, 2.507], [4.366, 3.647, 3.893], [3.978, 0.544, 3.34], [2.143, 2.169, 2.226], [8.031, 7.099, 8.875], [5.565, 3.713, 6.346], [10.054, 4.603, 1.101], [5.732, 1.366, 5.09], [10.061, 5.212, 3.554], [7.804, 8.245, 0.515], [0.064, 4.639, 6.52], [4.328, 8.214, 10.341], [9.753, 10.379, 3.597], [4.897, 8.796, 4.772], [7.347, 6.165, 6.476], [4.873, 3.49, 9.679], [10.116, 4.209, 9.083]], "Sn": [[6.262, 6.202, 8.205], [8.568, 2.967, 8.447], [9.052, 1.278, 0.515], [1.011, 10.052, 7.679], [3.815, 5.19, 10.017], [5.785, 7.734, 0.949], [6.453, 10.041, 5.288], [8.645, 3.969, 2.794], [6.337, 3.19, 4.507], [1.0, 2.705, 6.812], [0.886, 3.248, 1.176], [8.324, 9.224, 2.289], [9.57, 1.11, 5.094], [6.112, 3.578, 0.662], [3.579, 7.896, 6.165], [9.373, 8.454, 9.857], [2.852, 2.155, 4.036], [1.152, 10.33, 0.53], [3.502, 1.93, 10.149], [0.171, 6.331, 1.958], [7.566, 0.057, 8.137], [0.415, 8.917, 4.148], [5.102, 1.786, 6.983], [0.684, 5.762, 5.032], [5.83, 0.695, 2.2], [8.832, 7.556, 6.84]], "Zr": [[3.438, 5.41, 2.971], [3.578, 9.154, 3.051], [3.654, 4.587, 6.227], [0.862, 5.57, 8.355], [4.519, 9.529, 8.929]]}}, "run_times": ["r²SCAN response to a field in our DFT code, 4 runs (98 to 103 atoms): 27 to 45 s each on one H100."]}